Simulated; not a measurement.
{"formula": "AgRhO2", "space_group": "R-3m", "property": "band gap", "method": {"name": "HSE06, without phonons or spin–orbit coupling, but for the values that name the coupling", "program": "dft", "known_error": "In our tests on 13 compounds of Ru, Rh or Os without moments, to which it gave under 2.3 eV, HSE06's gap was always wider than the measured one, by 0.35 eV on average."}, "notes": ["HSE06's band edges were sought on its k-mesh, at points where the ground state's bands lie at or near their edges, and where its own levels pointed to a narrower gap. So a place that symmetry doesn't fix is usually taken from those bands, and is only rough.", "Coordinates of k are in the reciprocal axes of the conventional cell."], "structure": {"cell": {"a": 3.074, "c": 18.687}, "sites": [["Ag", "3a", 0, 0, 0], ["Rh", "3b", 0, 0, 0.5], ["O", "6c", 0, 0, 0.1126]], "relaxed_in": "r²SCAN", "starting_structure": "a calculated one from the Materials Project"}, "values": {"band_gap_eV": 2.11, "gap_type": "indirect", "valence_top_at": "near k = (0.27, 0.37, 1)", "conduction_bottom_at": "near k = (0, 0.31, 0.95)", "least_direct_gap_eV": 2.45, "least_direct_gap_at": "near k = (0, 0.3, 0.98)", "band_gap_with_spin_orbit_eV": 2.11}, "measured": ["The measured optical gap is 1.7 eV, the onset of absorption, at an unstated temperature, by diffuse reflectance, on a powder in KBr, taken here to be of the form with space group R-3m (Park et al., 2018).", "A measured optical gap includes the effect of vibrations, which usually narrow it, by as much as 1 eV in the widest gaps. The exciton's binding lowers it too, and only some calculations include that. It can lie above a calculated one where the gap is indirect or forbidden, or where it is read from a Tauc plot, which depends on the kind of transition that is assumed."], "ground_state": {"method": "r²SCAN", "program": "dft", "energy_above_hull_meV_per_atom": 0, "band_gap_eV": 0.86, "magnetic_order": "none"}, "notes_on_the_results": {"notes": ["Spin–orbit coupling doesn't change the gap in r²SCAN on this structure, and so is taken not to change HSE06's."]}, "run_times": {"this_property": ["HSE06 single point with band energies (4 atoms, 432 k-points, bands at 4 k-points): 37 s on 16 vCPUs (AMD EPYC).", "r²SCAN+SOC single point with band energies (4 atoms, 338 k-points, with a search for the band edges): 36 s on 4 vCPUs (AMD EPYC).", "Together these used 12 vCPU-minutes.", "Of these, the runs added for a study of the band edges with spin–orbit coupling used 2.4 vCPU-minutes."]}}